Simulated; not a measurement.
{"formula": "Hf2MnAg", "space_group": "P4/mmm", "property": "electric field gradients and quadrupole couplings", "method": {"name": "r²SCAN", "program": "dft", "known_error": "In our tests on 74 crystals, 83 quadrupole couplings of various elements lay typically 10% from the measured ones, and within 25% four times in five, though small ones can be far off."}, "notes": ["The gradients are for atoms at rest. Vzz is the tensor's principal value of largest size. A coupling is the size of eQVzz/h, for the isotope's tabulated quadrupole moment Q (Stone, IAEA, INDC(NDS)-0833, 2021).", "Spin–orbit coupling is left out, which can move the gradients at and beside Hf. In our tests it moved some heavy elements' by next to nothing, and Bi's in Bi₂Se₃ by over half."], "caution": "Some of these results are doubtful; see the notes after them.", "structure": {"cell": {"a": 3.149, "c": 7.113}, "sites": [["Hf", "2g", 0, 0, 0.2149], ["Mn", "1c", 0.5, 0.5, 0], ["Ag", "1d", 0.5, 0.5, 0.5]], "relaxed_in": "r²SCAN", "starting_structure": "a calculated one from the Alexandria database"}, "values": {"sites": {"Hf": {"Vzz_1e21_V_per_m2": 5.69, "asymmetry": 0.0, "isotope": "177Hf", "quadrupole_coupling_size_MHz": 464, "highest_NQR_line_MHz": 99.4}, "Mn": {"Vzz_1e21_V_per_m2": 1.57, "asymmetry": 0.0, "Vzz_axis": "along c", "isotope": "55Mn", "quadrupole_coupling_size_MHz": 12.6, "highest_NQR_line_MHz": 3.77}, "Ag": {"Vzz_1e21_V_per_m2": -4.95, "asymmetry": 0.0}}}, "ground_state": {"method": "r²SCAN", "program": "dft", "energy_above_hull_meV_per_atom": 110, "magnetic_order": "none"}, "notes_on_the_results": {"notes": ["By Löwdin's projections, Mn's d orbitals hold 6.01 electrons, and dxy + dx²−y² − (dxz + dyz)/2 − dz² is −0.06, with z along the axis of Vzz. These counts move charge from anions to cations, so they compare only between sites with like neighbours, and to about 0.03 electron. A positive imbalance makes Vzz more positive, but uneven p orbitals, which aren't counted, often outweigh it.", "At Hf and Ag, a coarser mesh of k-points may change the gradient by up to a quarter, or by 0.04 × 10²¹ V/m² where it is small."]}, "run_times": {"this_property": ["r²SCAN single point with electric field gradients (4 atoms, 13,750 k-points): 19 s on 16 vCPUs (AMD EPYC).", "r²SCAN single point with electric field gradients (4 atoms, 5,184 k-points): 36 s on 4 vCPUs (AMD EPYC).", "r²SCAN single point (4 atoms, 2,904 k-points): 29 s on 4 vCPUs (AMD EPYC).", "Together these used 9.4 vCPU-minutes."]}}